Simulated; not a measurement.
{"formula": "K2NaInCl6", "space_group": "P2_1/c", "property": "effective masses", "method": {"name": "r²SCAN+rVV10 without spin–orbit coupling or phonons, as the bare bands' conductivity masses, averaged over each edge's carriers at 300 K", "program": "The DFT code and BoltzTraP2 26.3.1", "known_error": "We have no test on bands as narrow as its holes', whose masses depend strongly on the functional, and whose real carriers often hop as small polarons, while in our tests the electrons' masses of 12 semiconductors were 8% off HSE06's."}, "notes": ["A carrier's mass is the harmonic mean over directions.", "The distance to the next band is the least at one k-point, among the states within 0.1 eV of the edge.", "Spin–orbit coupling splits a degenerate valence top, and can make the holes' density-of-states mass lighter.", "Coordinates of k are in the reciprocal axes of the conventional cell.", "The remaining notes are on the crystal's structure and ground state.", "The gap of a halide in r²SCAN+rVV10 is typically 25 to 35% too narrow, by our tests."], "caution": "Some of these results are doubtful; see the notes after them.", "structure": {"cell": {"a": 7.017, "b": 7.377, "c": 12.298, "beta": 124.53}, "sites": [["K", "4e", 0.2266, 0.0739, 0.7508], ["Na", "2a", 0, 0, 0], ["In", "2d", 0.5, 0, 0.5], ["Cl", "4e", 0.1596, 0.1864, 0.4545], ["Cl", "4e", 0.2725, 0.7104, 0.4551], ["Cl", "4e", 0.3512, 0.0173, 0.26]], "relaxed_in": "r²SCAN+rVV10", "starting_structure": "a calculated one from the Alexandria database"}, "values": {"electron_mass_mₑ": 0.77, "electron_masses_by_direction_mₑ": {"along b": 0.7, "at 11° from the normal to the ab plane": 0.75, "at 11° from a": 0.86}, "electron_density_of_states_mass_mₑ": 0.73, "effective_density_of_conduction_states_at_300_K_per_cm3": 1.6e+19, "conduction_bottom_at": "Γ", "distance_to_the_next_conduction_band_eV": 0.5, "hole_mass_mₑ": 11, "hole_masses_by_direction_mₑ": {"at 2° from c": 6.4, "along b": 16, "at 2° from the normal to the bc plane": 17}, "hole_density_of_states_mass_mₑ": 18, "effective_density_of_valence_states_at_300_K_per_cm3": 1.9e+21, "valence_top_at": "zone-boundary point k = (0.5, 0.5, −0.5)", "distance_to_the_next_valence_band_eV": 0.0}, "ground_state": {"method": "r²SCAN+rVV10", "program": "dft", "energy_above_hull_meV_per_atom": 0, "magnetic_order": "none"}, "notes_on_the_results": {"notes": ["Two bands meet at the valence top, to within 5 meV.", "HSE06 puts the valence top at zone-boundary point k = (0.5, 0, 0), so the holes' masses may differ from these.", "The interpolation failed our checks on a uniform k-mesh of 96 points, so these masses are from one of 294, with any finer points near the band edges.", "The remaining notes are on the crystal's structure and ground state.", "Learned potentials relaxed some other structures of this formula and put them higher, and DFT didn't calculate them, so one may still be lower."]}, "run_times": {"this_property": ["r²SCAN+rVV10 single point with band energies, 11 runs (20 atoms, 24 k-points): from 14 s (bands at 40 k-points) to 89 s (bands at 758 k-points) on 16 vCPUs (Intel Xeon), summing to 6.7 min.", "r²SCAN+rVV10 single point with band energies (20 atoms, 24 k-points, bands at 1 k-point): 32 s on 4 vCPUs (Intel Xeon).", "BoltzTraP2, band interpolation and Boltzmann transport (20 atoms, 18 bands, 485 irreducible k-points): 5 s on 4 vCPUs (AMD EPYC).", "BoltzTraP2, band interpolation and Boltzmann transport (20 atoms, 18 bands, 1,444 irreducible k-points): 95 s on 32 vCPUs (AMD EPYC).", "Together these used 2.7 vCPU-hours."]}}